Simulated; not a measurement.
{"formula": "K2NpTaO6", "space_group": "Fm-3m", "property": "Mössbauer parameters", "of": {"nucleus": "237Np"}, "method": {"name": "r²SCAN", "program": "dft", "known_error": "In our tests its isomer shifts missed 6 measured ones by 6 mm/s on average, of a range of 92."}, "notes": ["The parameters are for atoms at rest. They are calculated with harder PAW data than usual. Velocities are for the γ ray of 59.54 keV. They are calculated without the U, on the structure and in the magnetic order that r²SCAN+U gave. The coupling is eQVzz, for the ground level's tabulated quadrupole moment Q of +3886 mb (Stone, IAEA, INDC(NDS)-0833, 2021).", "The isomer shift is against NpAl₂, from the density at the nucleus by a straight line that is fitted to the measured shifts of 6 sites. So few sites, of which only one is in a metal, make the known error itself unsure. The one of Np(VI) was missed by 16 mm/s when it was left out of the fit. We haven't compared this nucleus's calculated couplings with measured ones.", "Spin–orbit coupling is left out, which can move the gradients at and beside Np and Ta. In our tests it moved some heavy elements' by next to nothing, and Bi's in Bi₂Se₃ by over half.", "The gradients are those of the magnetic state, whose order, uneven filling of the orbitals or slight distortion can give a site a gradient or an asymmetry that the structure's symmetry forbids.", "The remaining notes are on the crystal's structure and ground state.", "The ground state's moments on neptunium are the spins alone, without the orbital moments that spin–orbit coupling brings. The real moments on neptunium, and their order, may be quite different, or they may vanish.", "With spin–orbit coupling a gap in r²SCAN+U is usually too narrow, so it needn't be nearer the real one than the gap without.", "r²SCAN+U can choose the wrong magnetic order, or give one to a crystal that really has none."], "caution": "The crystal's structure or ground state is in some doubt; see the notes after the results.", "values": {"sites": {"Np": {"isomer_shift_mm_per_s": -38, "quadrupole_coupling_mm_per_s": null}}}, "structure": {"cell": {"a": 8.279}, "sites": [["K", "8c", 0.25, 0.25, 0.25], ["Np", "4a", 0, 0, 0], ["Ta", "4b", 0.5, 0.5, 0.5], ["O", "24e", 0.2593, 0, 0]], "relaxed_in": "r²SCAN+U (U = 1 eV on Np)", "starting_structure": "a calculated one from the Alexandria database"}, "ground_state": {"method": "r²SCAN+U", "program": "dft", "energy_above_hull_meV_per_atom": 35, "magnetic_order": "antiferromagnetic"}, "notes_on_the_results": {"notes": ["At Np the calculation gives a quadrupole coupling eQVzz of +16.66 mm/s, from Vzz = +8.51 along ⟨111⟩ and η = 0, with Vzz in 10²¹ V/m².", "No quadrupole coupling is given as a value, since the f shell may be partly filled, and this calculation can't be relied on for which of its orbitals are filled.", "No hyperfine field is given, since at Np it usually comes mostly from the 5f electrons' orbital moment, which needs spin–orbit coupling.", "The structure's symmetry would allow no gradient at Np, but the ordered orbitals break that symmetry.", "The remaining notes are on the crystal's structure and ground state.", "An order of the f orbitals strains the crystal by up to 0.5%, which is averaged out in the structure that is given.", "The electrons with a U may settle in several states, and this is the lowest that a search found in this cell."]}, "run_times": {"this_property": ["r²SCAN single point (20 atoms, 32 k-points, spin-polarised): 42 s on 4 vCPUs (Intel Xeon).", "r²SCAN single point (20 atoms, 196 k-points, spin-polarised): 24 s on 16 vCPUs (Intel Xeon).", "r²SCAN single point with electric field gradients (20 atoms, 196 k-points, spin-polarised, 800 eV cutoff): 67 s on 16 vCPUs (Intel Xeon).", "Together these used 27 vCPU-minutes."]}}